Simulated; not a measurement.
{"formula": "CuTa2O6", "space_group": "Pmmm", "property": "magnetic ground state among collinear orders", "method": {"name": "r²SCAN", "program": "dft", "known_error": "On insulators without a U in our tests, it told rightly whether a magnet has a net moment or is an antiferromagnet in 124 of 135, missed measured ordered moments by 0.4 μB on average, and gave an order to 9 of 22 that really have none. Its competing phases and elements may have used one too. Put on one zero, their energies agreed within 0.13 meV per atom in nine of ten, but about one magnetic run in fifty ended in another state."}, "notes": ["The moments are spins alone, and a site's is that within a sphere whose radius is about 0.4 of its atom's shortest bond.", "A label such as Cu1 counts that element's sites, in the structure's order.", "The values with spin–orbit coupling rest on a further run, with no atom moved and the spins started along c. All the others leave it out."], "caution": "Some of these results are doubtful; see the notes after them.", "values": {"magnetic_order": "ferrimagnetic", "kind_of_order_is_decided_in_this_method": false, "net_moment_μB_per_formula_unit": 0.0, "site_moments_μB": {"Cu1": 0.68, "Cu2": -0.67, "Cu3": -0.67, "Cu4": 0.66, "O1": 0.07, "O3": -0.06, "O5": 0.06, "O6": -0.06}, "with_spin_orbit": {"sizes_of_spin_moments_μB": {"Cu": 0.67}}, "without_it_on_the_same_k_points": {"sizes_of_spin_moments_μB": {"Cu": 0.67}}, "list_of_orders": [{"order": "spins opposed in half of the Cu1–Cu2 pairs at 3.74 Å, half of the Cu2–Cu4 pairs at 3.76 Å and half of the Cu1–Cu3 pairs at 3.78 Å", "energy_meV_per_magnetic_atom": -4.1}, {"order": "spins opposed in half of the Cu1–Cu2 pairs at 3.74 Å, half of the Cu2–Cu4 pairs at 3.76 Å and none of the Cu1–Cu3 pairs at 3.78 Å", "energy_meV_per_magnetic_atom": -4.1}, {"order": "the ground state's order (spins opposed in all of the Cu1–Cu2 pairs at 3.74 Å, all of the Cu2–Cu4 pairs at 3.76 Å and all of the Cu1–Cu3 pairs at 3.78 Å)", "energy_meV_per_magnetic_atom": -3.9}, {"order": "parallel spins", "energy_meV_per_magnetic_atom": 0}]}, "structure": {"cell": {"a": 7.483, "b": 7.516, "c": 7.552}, "sites": [["Cu", "1a", 0, 0, 0], ["Cu", "1b", 0.5, 0, 0], ["Cu", "1c", 0, 0, 0.5], ["Cu", "1f", 0.5, 0.5, 0], ["Ta", "8A", 0.2522, 0.255, 0.2535], ["O", "4u", 0, 0.1876, 0.1817], ["O", "4v", 0.5, 0.2874, 0.3104], ["O", "4w", 0.3118, 0, 0.1828], ["O", "4x", 0.1948, 0.5, 0.2932], ["O", "4y", 0.3131, 0.3164, 0], ["O", "4z", 0.1873, 0.1811, 0.5]], "relaxed_in": "r²SCAN", "starting_structure": "a calculated one from the Open Quantum Materials Database"}, "ground_state": {"method": "r²SCAN", "program": "dft", "energy_above_hull_meV_per_atom": 2}, "notes_on_the_results": {"notes": ["By their coarse meshes of k-points, the list's energies can be several meV off.", "The magnetic order is undecided, since the lowest states are too close to rank with confidence. One of them has a net moment of 0.5 μB per formula unit, and the values are for another. Its opposed Cu moments are equal, as in an antiferromagnet, and it counts as ferrimagnetic only because no symmetry relates their sites. Spins are opposed in all of the Cu1–Cu2 pairs at 3.74 Å and in all of the Cu2–Cu4 pairs at 3.76 Å.", "No state is clearly lower than this one, of those found from 29 collinear starts. The list's distances and energies, per Cu, are from rougher runs with fewer k-points, on the structure relaxed from parallel spins. With the full k-points, and relaxed only where that promised a gain, this state lies 3.9 meV per Cu below parallel spins. Relaxing this order promised next to no gain, so its structure is the one to which the parallel start relaxed. The list leaves out further states, from −3.8 up.", "Without a U, the gap in r²SCAN of a compound with moments on an open d shell can be several times too narrow."]}}